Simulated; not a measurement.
{"formula": "C18H18N2", "space_group": "P-1", "property": "Bader charges", "method": {"name": "r²SCAN+rVV10, with Bader's analysis of an all-electron density by linearised augmented plane waves (LAPW), on the structure that was relaxed by PAW", "program": "dft", "known_error": "We give no figure for the error by LAPW, which is used since the crystal has a C–C bond under 1.3 Å. How the electrons of a short C–C bond, triple or double, are divided between its two carbons is sensitive to the method and the basis, so those carbons' own charges are less sure than an element's mean."}, "notes": ["Sites are numbered by element in the order of the structure's list, and are given only where an element's atoms differ by 0.05 e or more.", "A Bader charge is not an oxidation state: in a salt it's usually smaller, and in an alloy it also counts how the atoms share the space.", "Our own script averages the atoms' charges, and gives any maximum of the density on a bond between two like atoms of a non-metal or metalloid to those atoms.", "The remaining notes are on the crystal's structure and ground state.", "In a crystal of molecules, the gap in r²SCAN+rVV10 was typically 35 to 45% narrower than by G₀W₀ in our tests."], "values": {"mean_charges_e": {"C": 0.09, "H": 0.05, "N": -1.25}, "charges_of_unlike_sites_e": {"C1": 0.06, "C2": -0.39, "C3": 0.01, "C4": -0.04, "C5": 0.0, "C6": 0.02, "C7": 0.56, "C8": 0.01, "C9": 0.56, "H1": 0.06, "H2": 0.23, "H3": 0.01, "H4": 0.02, "H5": 0.02, "H6": 0.07, "H7": 0.02, "H8": 0.02, "H9": 0.02}, "mean_basin_volumes_Å3": {"C": 11.0, "H": 6.2, "N": 16.4}}, "structure": {"cell": {"a": 6.051, "b": 6.231, "c": 9.466, "alpha": 101.47, "beta": 100.55, "gamma": 92.02}, "sites": [["C", "2i", 0.0445, 0.3437, 0.3839], ["C", "2i", 0.0924, 0.1832, 0.2664], ["C", "2i", 0.1255, 0.7059, 0.5411], ["C", "2i", 0.1383, 0.0468, 0.168], ["C", "2i", 0.1708, 0.5488, 0.4248], ["C", "2i", 0.2588, 0.9235, 0.5861], ["C", "2i", 0.2865, 0.469, 0.9289], ["C", "2i", 0.354, 0.5985, 0.3462], ["C", "2i", 0.4131, 0.2932, 0.9532], ["H", "2i", 0.1123, 0.4425, 0.8704], ["H", "2i", 0.1817, 0.9278, 0.0806], ["H", "2i", 0.173, 0.0455, 0.6513], ["H", "2i", 0.2877, 0.9847, 0.4903], ["H", "2i", 0.3122, 0.7321, 0.2887], ["H", "2i", 0.3411, 0.1249, 0.9142], ["H", "2i", 0.3822, 0.4553, 0.2665], ["H", "2i", 0.4248, 0.9098, 0.652], ["H", "2i", 0.5128, 0.653, 0.4234], ["N", "2i", 0.3728, 0.6764, 0.9756]], "relaxed_in": "r²SCAN+rVV10", "starting_structure": "a measured one from the Crystallography Open Database"}, "ground_state": {"method": "r²SCAN+rVV10", "program": "dft", "energy_above_hull_meV_per_atom": 254, "magnetic_order": "none"}, "notes_on_the_results": {"notes": ["The remaining notes are on the crystal's structure and ground state.", "Its volume ends 8% smaller than in the measured structure from which it began. The calculation leaves out thermal and zero-point expansion."]}, "run_times": {"this_property": ["r²SCAN+rVV10 all-electron LAPW single point with Bader charges (38 atoms, 120 k-points): 2.8 min on 16 vCPUs (Intel Xeon)."]}}